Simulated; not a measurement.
{"formula": "CaPt2Bi2", "space_group": "P2_1/m", "property": "Bader charges", "method": {"name": "r²SCAN+rVV10, with Bader's analysis of the density", "program": "our DFT code", "known_error": "In our tests on over 100 crystals, our DFT code's and VASP's mean charges of an element differed by 0.01 e in the median, and by about 0.3 e at most, in perchlorates, where our DFT code's match a calculation with all the electrons."}, "notes": ["Sites are numbered by element in the order of the structure's list, and are given only where an element's atoms differ by 0.05 e or more.", "A Bader charge is not an oxidation state: in a salt it's usually smaller, and in an alloy it also counts how the atoms share the space.", "Our own script averages the atoms' charges, and gives any maximum of the density on a bond between two like atoms of a non-metal or metalloid to those atoms.", "Electrons between the atoms, as in an electride, count as an atom's unless the density has a maximum there.", "The values leave out spin–orbit coupling."], "structure": {"cell": {"a": 5.296, "b": 4.568, "c": 10.426, "beta": 103.85}, "sites": [["Ca", "2e", 0.1066, 0.25, 0.2772], ["Pt", "2e", 0.6992, 0.25, 0.8751], ["Pt", "2e", 0.8361, 0.25, 0.4954], ["Bi", "2e", 0.24, 0.25, 0.9679], ["Bi", "2e", 0.4037, 0.25, 0.6203]], "relaxed_in": "r²SCAN+rVV10", "starting_structure": "a calculated one from the Alexandria database"}, "values": {"mean_charges_e": {"Ca": 1.45, "Pt": -1.06, "Bi": 0.34}, "charges_of_unlike_sites_e": {"Pt1": -1.14, "Pt2": -0.99, "Bi1": 0.31, "Bi2": 0.37}, "mean_basin_volumes_Å3": {"Ca": 14.7, "Pt": 26.7, "Bi": 27.2}}, "ground_state": {"method": "r²SCAN+rVV10", "program": "our DFT code", "energy_above_hull_meV_per_atom": 102, "magnetic_order": "none"}, "run_times": {"this_property": ["Our DFT code, r²SCAN+rVV10 single point with Bader charges (10 atoms, 396 k-points): 21 s on 16 vCPUs (AMD EPYC)."]}}